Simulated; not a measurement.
{"subject": "Diffusion of P along the Σ17 (530)[001] symmetric tilt boundary of Mo (bcc)", "series": ["Solutes and the host's own atoms diffusing along the Σ17 (530)[001] symmetric tilt boundary of Mo (bcc), in which the moving element changes", "Diffusion of P along grain boundaries of Mo (bcc), in which the boundary changes", "Diffusion of P along the Σ17 (530)[001] symmetric tilt boundary of metals, in which the host changes"], "method": "Plane-wave PAW r²SCAN, at a cutoff of 450 eV, with no spin–orbit coupling, zero-point energy, tunnelling or entropy. The periodic cell has 144 sites and one defect, 9.5 Å from its images. Its size is fixed, as are the atoms at its second boundary, 13.2 Å away. The perfect crystal's cell has 128 sites, and meshes that are about as dense. A learned potential proposed the defect's forms and the hops between them, some of several atoms at once, within about 4.5 Å of the boundary. An optimiser of ours then relaxed on r²SCAN's forces the forms that might be lowest, and the forms and saddles of the lowest routes, aiming at 0.03 eV/Å, on 4 k-points and with a Gaussian smearing of 0.25 eV. Those runs had no spin. For some lesser hop it found only a path that stays under the route's top, and no saddle. Hops in which atoms pass from site to site in a ring round the cell were left out. Each relaxed hop was traced from end to end, in steps that move no atom by more than about 1 Å, so a short one may have no points but its ends and its top. No frequencies were calculated. Each energy is a single point on 25 k-points, with a search for lower electronic states, extrapolated from a smearing of 0.15 eV. There the program solves a few k-points and interpolates to the rest, and the search's trials take a coarser mesh. The other methods are such single points on r²SCAN's deciding structures, on 25 k-points, scaled to their own volume of Mo: PBEsol (300 eV, lengths × 0.9932) and RPBE (300 eV, lengths × 1.008). Lengths, charges and moments are r²SCAN's. A route is a chain of hops that carries P on without end, at least partly along the named direction, and its migration barrier is its highest point over that defect's lowest form. A guest and its vacancy or extra atom travel together, within about half the cell's width, so routes on which they part are left out. Each activation energy counts from the lowest state in its own cell, so where the boundary binds the mover it can have a higher one than the crystal and still carry more. An activation energy adds the cost of forming that defect from the lowest state of P in the same cell, with the host's atoms taken from or given to the perfect crystal.", "known_errors": "In random cases without a gap, a second search, twice as hard and on another potential, changed the easiest direction's value by 0.03 eV on average (2% of the mean value), and by over 0.1 eV in 4 of 32, and the other direction's by 0.02 eV on average (1% of the mean value), and by over 0.1 eV in 3 of 32. In tests, mostly of metals' grain boundaries, a new search in a cell of about twice the area changed the easiest direction's value by 0.15 eV on average (8% of the mean value), and by over 0.1 eV in 7 of 12, and the other direction's by 0.13 eV on average (6% of the mean value), and by over 0.1 eV in 3 of 11. One ordered boundary or interface at 0 K isn't a real one, which is more disordered and has many routes.", "lab_check": "This sort missed its lab check, of activation energies in metals. Differences between guests in one metal were off by 0.41 eV, or 148% of their measured size. Differences between metals' self-diffusion were off by 0.50 eV, or 54% of their measured size. Most guests' measurements are of the triple product, which includes segregation, and were compared with the route's top over the guest in the perfect crystal. The median of three of our higher-energy boundaries stood for a polycrystal. Each was taken in its easiest direction, though a real polycrystal needs the harder ones too.", "clean_boundary": {"method": "r²SCAN", "crystal": "bcc", "sigma": 17, "disorientation_deg": 28.07, "energy_J_m2": 2.053, "excess_volume_A": 0.22, "work_of_separation_J_m2": 4.55, "roomiest_hole_radius_A": 2.0, "roomiest_hole_radius_in_the_bulk_A": 1.76, "repeat_in_coincidence_cells": 1, "found_by": "A search of 2,924 trials on interatomic potentials, ranked by the learned PET-MAD, varied the grains' slide, the boundary's number of atoms and its repeat, at the crystal's composition. r²SCAN relaxed the lowest candidates, and this is the lowest of those that ended soundly, or the simplest that ties with it."}, "in_the_perfect_crystal": [{"defect": "P on a site", "searched": {"PET-MAD": {"starts": 5, "forms": 1}, "r²SCAN": {"forms": 1}}, "forms": [{"form": "A", "P": {"neighbours_A": {"Mo": [2.72, 2.72, 2.72, 2.72, 2.72, 2.72, 2.72, 2.72, 3.14, 3.14, 3.14, 3.14, 3.14, 3.14]}, "next_atom_beyond_those_A": 4.45, "Voronoi_volume_A3": 15.5, "from_the_nearest_Mo_site_A": 0.0, "Bader_charge_e": -1.04}, "over_the_lowest_form_eV": {"r²SCAN": 0.0}}], "lowest_form_over_the_lowest_state_of_P_here_eV": {"r²SCAN": 0.0, "PBEsol": 0.0, "RPBE": 0.0}}, {"defect": "P in place of Mo, with one Mo vacancy", "searched": {"PET-MAD": {"starts": 25, "forms": 6, "paths": 16}, "r²SCAN": {"forms": 2, "paths": 2}}, "forms": [{"form": "A", "P": {"neighbours_A": {"Mo": [2.65, 2.65, 2.66, 2.78, 2.78, 2.79, 2.88, 2.99, 2.99, 3.0, 3.25, 3.25, 3.25]}, "next_atom_beyond_those_A": 4.29, "Voronoi_volume_A3": 17.2, "from_the_nearest_Mo_site_A": 0.19, "Bader_charge_e": -0.99}, "emptiest_Mo_site_before_it_was_emptied": {"neighbours_A": {"Mo": [2.73, 2.73, 2.73, 2.73, 2.73, 2.73, 2.73, 2.73, 3.15, 3.15, 3.15, 3.15, 3.15, 3.15]}, "next_atom_beyond_those_A": 4.46, "Voronoi_volume_A3": 15.6}, "nearest_atom_to_that_site_now_A": 2.54, "P_to_that_A": 2.54, "over_the_lowest_form_eV": {"r²SCAN": 0.0}}, {"form": "B", "P": {"neighbours_A": {"Mo": [2.66, 2.66, 2.66, 2.66, 2.76, 2.76, 2.77, 2.77, 3.12, 3.13, 3.13, 3.13, 3.23]}, "next_atom_beyond_those_A": 4.37, "Voronoi_volume_A3": 15.7, "from_the_nearest_Mo_site_A": 0.08, "Bader_charge_e": -1.08}, "emptiest_Mo_site_before_it_was_emptied": {"neighbours_A": {"Mo": [2.73, 2.73, 2.73, 2.73, 2.73, 2.73, 2.73, 2.73, 3.15, 3.15, 3.15, 3.15, 3.15, 3.15]}, "next_atom_beyond_those_A": 4.46, "Voronoi_volume_A3": 15.6}, "nearest_atom_to_that_site_now_A": 2.7, "P_to_that_A": 3.07, "over_the_lowest_form_eV": {"r²SCAN": 0.15}}], "lowest_form_over_the_lowest_state_of_P_here_eV": {"r²SCAN": 2.67, "PBEsol": 2.69, "RPBE": 2.44}, "main_hops": [{"hop": 1, "between_forms": ["A", "A"], "atoms_that_move_A": [["P", 2.36]], "P_at_the_top": {"neighbours_A": {"Mo": [2.58, 2.58, 2.58, 2.58, 2.58, 2.59]}, "next_atom_beyond_those_A": 3.43, "Voronoi_volume_A3": 18.7, "Bader_charge_e": -0.85}, "top_over_its_two_ends_eV": {"r²SCAN": [0.28, 0.28]}, "top_over_the_lowest_form_eV": {"r²SCAN": 0.28}}, {"hop": 2, "between_forms": ["A", "B"], "atoms_that_move_A": [["Mo", 2.67]], "Mo_at_the_top": {"neighbours_A": {"Mo": [2.62, 2.62, 2.72, 2.73, 2.74], "P": [2.62]}, "next_atom_beyond_those_A": 3.14, "Voronoi_volume_A3": 19.2, "Bader_charge_e": 0.23}, "top_over_its_two_ends_eV": {"r²SCAN": [1.37, 1.22]}, "top_over_the_lowest_form_eV": {"r²SCAN": 1.37}}], "lowest_route_in_any_direction": {"hops_in_a_repeat": 5, "repeat_A": 2.74, "highest_hop": 2, "migration_barrier_eV": {"r²SCAN": 1.37, "PBEsol": 1.21, "RPBE": 1.18}}}, {"defect": "P as an interstitial, or on a site beside an interstitial Mo atom", "searched": {"PET-MAD": {"starts": 39, "forms": 2, "paths": 25}, "r²SCAN": {"forms": 1, "paths": 1}}, "forms": [{"form": "A", "P": {"neighbours_A": {"Mo": [2.16, 2.16, 2.31, 2.31, 2.31, 2.31]}, "next_atom_beyond_those_A": 3.55, "Voronoi_volume_A3": 11.5, "from_the_nearest_Mo_site_A": 1.58, "Bader_charge_e": -1.06}, "over_the_lowest_form_eV": {"r²SCAN": 0.0}}], "lowest_form_over_the_lowest_state_of_P_here_eV": {"r²SCAN": 3.84, "PBEsol": 4.06, "RPBE": 3.55}, "main_hops": [{"hop": 1, "between_forms": ["A", "A"], "atoms_that_move_A": [["P", 1.57]], "P_at_the_top": {"neighbours_A": {"Mo": [2.19, 2.2, 2.2, 2.21, 2.74, 2.76, 2.78, 2.81]}, "next_atom_beyond_those_A": 3.65, "Voronoi_volume_A3": 12.1, "Bader_charge_e": -0.94}, "top_over_its_two_ends_eV": {"r²SCAN": [0.38, 0.38]}, "top_over_the_lowest_form_eV": {"r²SCAN": 0.38}}], "lowest_route_in_any_direction": {"hops_in_a_repeat": 2, "repeat_A": 3.15, "highest_hop": 1, "migration_barrier_eV": {"r²SCAN": 0.38, "PBEsol": 0.3, "RPBE": 0.31}}}], "at_the_boundary": [{"defect": "P on a site", "searched": {"PET-MAD": {"starts": 24, "forms": 9}, "r²SCAN": {"forms": 3}}, "forms": [{"form": "A", "P": {"height_A": 0.47, "neighbours_A": {"Mo": [2.38, 2.41, 2.49, 2.58, 2.75, 2.89, 2.96, 2.97, 2.98, 2.99]}, "next_atom_beyond_those_A": 3.2, "Voronoi_volume_A3": 15.0, "from_the_nearest_Mo_site_A": 0.34, "Bader_charge_e": -1.08}, "over_the_lowest_form_eV": {"r²SCAN": 0.0}}], "lowest_form_over_the_lowest_state_of_P_here_eV": {"r²SCAN": 0.49, "PBEsol": 0.42, "RPBE": 0.49}}, {"defect": "P in place of Mo, with one Mo vacancy", "not_calculated": "The learned potential put this defect's forms, and any routes that it found, over 1 eV above another's."}, {"defect": "P as an interstitial, or on a site beside an interstitial Mo atom", "searched": {"PET-MAD": {"starts": 206, "forms": 67, "paths": 700}, "r²SCAN": {"forms": 11, "paths": 6, "further_tops_looked_at": 29}}, "forms": [{"form": "A", "P": {"height_A": 0.52, "neighbours_A": {"Mo": [2.28, 2.29, 2.42, 2.44, 2.54, 2.56, 2.57, 2.61]}, "next_atom_beyond_those_A": 3.16, "Voronoi_volume_A3": 12.4, "from_the_nearest_Mo_site_A": 1.62, "Bader_charge_e": -1.22}, "over_the_lowest_form_eV": {"r²SCAN": 0.0}}, {"form": "B", "P": {"height_A": 0.75, "neighbours_A": {"Mo": [2.35, 2.49, 2.49, 2.59, 2.59, 2.67, 2.74, 2.81]}, "next_atom_beyond_those_A": 3.21, "Voronoi_volume_A3": 14.7, "from_the_nearest_Mo_site_A": 0.6, "Bader_charge_e": -1.12}, "Mo_atom_farthest_off_a_site": {"height_A": 0.22, "neighbours_A": {"Mo": [2.35, 2.43, 2.6, 2.69, 2.73, 2.74, 2.75, 2.8, 2.98]}, "next_atom_beyond_those_A": 3.02, "Voronoi_volume_A3": 14.5, "from_the_nearest_Mo_site_A": 1.33}, "P_to_that_A": 4.22, "host_atoms_well_off_their_sites": 2, "over_the_lowest_form_eV": {"r²SCAN": 1.35}}, {"form": "C", "P": {"height_A": 0.92, "neighbours_A": {"Mo": [2.39, 2.39, 2.51, 2.58, 2.58, 2.6, 2.62, 2.65]}, "next_atom_beyond_those_A": 3.24, "Voronoi_volume_A3": 13.9, "from_the_nearest_Mo_site_A": 0.72, "Bader_charge_e": -1.16}, "Mo_atom_farthest_off_a_site": {"height_A": 0.48, "neighbours_A": {"Mo": [2.34, 2.49, 2.58, 2.59, 2.62, 2.67], "P": [2.39]}, "next_atom_beyond_those_A": 3.11, "Voronoi_volume_A3": 14.5, "from_the_nearest_Mo_site_A": 1.62}, "P_to_that_A": 2.39, "host_atoms_well_off_their_sites": 1, "over_the_lowest_form_eV": {"r²SCAN": 2.46}}, {"form": "D", "P": {"height_A": 1.01, "neighbours_A": {"Mo": [2.4, 2.43, 2.45, 2.49, 2.54, 2.58, 2.63, 2.64, 2.93]}, "next_atom_beyond_those_A": 3.64, "Voronoi_volume_A3": 13.6, "from_the_nearest_Mo_site_A": 0.81, "Bader_charge_e": -1.15}, "Mo_atom_farthest_off_a_site": {"height_A": 0.49, "neighbours_A": {"Mo": [2.4, 2.44, 2.53, 2.62, 2.75, 2.84, 2.95], "P": [2.43]}, "next_atom_beyond_those_A": 3.14, "Voronoi_volume_A3": 14.8, "from_the_nearest_Mo_site_A": 1.55}, "P_to_that_A": 2.43, "host_atoms_well_off_their_sites": 3, "over_the_lowest_form_eV": {"r²SCAN": 2.68}}], "lowest_form_over_the_lowest_state_of_P_here_eV": {"r²SCAN": 0.0, "PBEsol": 0.0, "RPBE": 0.0}, "main_hops": [{"hop": 1, "between_forms": ["A", "B"], "atoms_that_move_A": [["P", 2.57], ["Mo", 2.02], ["Mo", 1.23]], "P_at_the_top": {"height_A": 0.53, "neighbours_A": {"Mo": [2.3, 2.38, 2.4, 2.48, 2.48, 2.52, 2.61, 2.96]}, "next_atom_beyond_those_A": 3.4, "Voronoi_volume_A3": 13.5, "Bader_charge_e": -1.17}, "top_over_its_two_ends_eV": {"r²SCAN": [1.84, 0.49]}, "top_over_the_lowest_form_eV": {"r²SCAN": 1.84}}, {"hop": 2, "between_forms": ["A", "C"], "atoms_that_move_A": [["P", 2.81], ["Mo", 1.83], ["Mo", 1.1], ["Mo", 0.88]], "P_at_the_top": {"height_A": 0.2, "neighbours_A": {"Mo": [2.31, 2.36, 2.42, 2.45, 2.58, 2.7]}, "next_atom_beyond_those_A": 3.06, "Voronoi_volume_A3": 14.7, "Bader_charge_e": -1.05}, "top_over_its_two_ends_eV": {"r²SCAN": [2.81, 0.35]}, "top_over_the_lowest_form_eV": {"r²SCAN": 2.81}}, {"hop": 3, "between_forms": ["B", "D"], "atoms_that_move_A": [["Mo", 1.8], ["Mo", 1.55], ["Mo", 0.85]], "Mo_at_the_top": {"height_A": 0.15, "neighbours_A": {"Mo": [2.43, 2.43, 2.56, 2.66, 2.78, 2.91, 2.99]}, "next_atom_beyond_those_A": 3.06, "Voronoi_volume_A3": 16.9, "Bader_charge_e": 0.02}, "top_over_its_two_ends_eV": {"r²SCAN": [1.46, 0.13]}, "top_over_the_lowest_form_eV": {"r²SCAN": 2.81}}, {"hop": 4, "between_forms": ["D", "C"], "atoms_that_move_A": [["Mo", 1.04], ["Mo", 1.04], ["Mo", 0.93]], "Mo_at_the_top": {"height_A": 0.05, "neighbours_A": {"Mo": [2.52, 2.63, 2.67, 2.69, 2.71, 2.81, 2.85, 2.91, 3.04, 3.15, 3.18]}, "next_atom_beyond_those_A": 3.64, "Voronoi_volume_A3": 16.6, "Bader_charge_e": -0.0}, "top_over_its_two_ends_eV": {"r²SCAN": [0.15, 0.37]}, "top_over_the_lowest_form_eV": {"r²SCAN": 2.83}}], "lowest_route_along_[001]": {"hops_in_a_repeat": 2, "repeat_A": {"[001]": 3.15, "[3-50]": 0.0}, "highest_hop": 1, "migration_barrier_eV": {"r²SCAN": 1.84, "PBEsol": 1.79, "RPBE": 1.65}}, "lowest_route_along_[3-50]": {"hops_in_a_repeat": 8, "repeat_A": {"[001]": 4.73, "[3-50]": 9.19}, "highest_hop": 4, "migration_barrier_eV": {"r²SCAN": 2.83, "PBEsol": 2.79, "RPBE": 2.63}}}], "result": {"in the perfect crystal": {"carried_in_r²SCAN_by": "P in place of Mo, with one Mo vacancy", "activation_energy_eV": {"r²SCAN": 4.04, "PBEsol": 3.9, "RPBE": 3.62}}, "along [001]": {"carried_in_r²SCAN_by": "P as an interstitial, or on a site beside an interstitial Mo atom", "activation_energy_eV": {"r²SCAN": 1.84, "PBEsol": 1.79, "RPBE": 1.65}}, "along [3-50]": {"carried_in_r²SCAN_by": "P as an interstitial, or on a site beside an interstitial Mo atom", "activation_energy_eV": {"r²SCAN": 2.83, "PBEsol": 2.79, "RPBE": 2.63}}, "segregation_energy_eV_negative_if_bound": {"r²SCAN": -1.87, "PBEsol": -1.6, "RPBE": -1.75}, "easiest_top_over_the_lowest_state_in_the_perfect_crystal_eV": {"r²SCAN": -0.04, "PBEsol": 0.19, "RPBE": -0.09}, "easiest_direction_less_the_perfect_crystal_eV": {"r²SCAN": -2.2, "PBEsol": -2.11, "RPBE": -1.96}, "agreement": "The methods agree on the sign. In r²SCAN, PBEsol and RPBE the activation energy is lower along the boundary. They span 0.24 eV, or 11% of the largest.", "with_the_segregation_energy_counted": {"about": "That difference plus the segregation energy is the change in the activation energy of the flux of P, while it's dilute and in equilibrium with the perfect crystal. A strongly bound one soon fills its sites, and then gains less.", "easiest_direction_less_the_perfect_crystal_eV": {"r²SCAN": -4.08, "PBEsol": -3.71, "RPBE": -3.71}, "agreement": "The methods agree on the sign. In r²SCAN, PBEsol and RPBE that flux has a lower activation energy along the boundary. They span 0.37 eV, or 9% of the largest."}, "log10_rates": {"about": "The common logarithm of (kT/h) exp(−E/kT), per second, with that activation energy as E. The prefactor is assumed, and entropies and correlation are left out, so it may be off by a few powers of ten.", "at_100_C": {"easiest direction": {"r²SCAN": -12.0, "PBEsol": -11.3, "RPBE": -9.4, "spread": 2.6}, "perfect crystal": {"r²SCAN": -41.7, "PBEsol": -39.8, "RPBE": -36.0, "spread": 5.7}}, "at_400_C": {"easiest direction": {"r²SCAN": -0.6, "PBEsol": -0.3, "RPBE": 0.8, "spread": 1.4}, "perfect crystal": {"r²SCAN": -17.1, "PBEsol": -16.1, "RPBE": -14.0, "spread": 3.1}}}}, "structures": {"of": "P as an interstitial, or on a site beside an interstitial Mo atom, at the boundary, relaxed in r²SCAN", "cell_A": [[9.4523, 0.0, 0.0], [4.7262, 9.186, 0.0], [0.0, 0.0, 26.3686]], "boundary_at_z_A": 13.18, "symbols": "Mo Mo Mo Mo Mo Mo Mo Mo Mo Mo Mo Mo Mo Mo Mo Mo Mo Mo Mo Mo Mo Mo Mo Mo Mo Mo Mo Mo Mo Mo Mo Mo Mo Mo Mo Mo Mo Mo Mo Mo Mo Mo Mo Mo Mo Mo Mo Mo Mo Mo Mo Mo Mo Mo Mo Mo Mo Mo Mo Mo Mo Mo Mo Mo Mo Mo Mo Mo Mo Mo Mo Mo Mo Mo Mo Mo Mo Mo Mo Mo Mo Mo Mo Mo Mo Mo Mo Mo Mo Mo Mo Mo Mo Mo Mo Mo Mo Mo Mo Mo Mo Mo Mo Mo Mo Mo Mo Mo Mo Mo Mo Mo Mo Mo Mo Mo Mo Mo Mo Mo Mo Mo Mo Mo Mo Mo Mo Mo Mo Mo Mo Mo Mo Mo Mo Mo Mo Mo Mo Mo Mo Mo Mo Mo P", "lowest_form_A": [[0.13, 4.9, 0.52], [1.66, 7.1, 0.65], [2.12, 0.15, 1.61], [0.5, 2.29, 1.95], [-0.29, 6.89, 24.42], [1.33, 4.75, 24.76], [2.45, 2.51, 25.72], [0.92, 0.31, 25.84], [3.28, 4.9, 0.52], [4.81, 7.1, 0.65], [5.27, 0.15, 1.61], [3.65, 2.29, 1.95], [2.86, 6.89, 24.42], [4.48, 4.75, 24.76], [5.6, 2.51, 25.72], [4.07, 0.31, 25.84], [6.44, 4.9, 0.52], [7.96, 7.1, 0.65], [8.42, 0.15, 1.61], [6.8, 2.29, 1.95], [6.01, 6.89, 24.42], [7.63, 4.75, 24.76], [8.75, 2.51, 25.72], [7.22, 0.31, 25.84], [1.91, 4.43, 2.57], [0.35, 6.62, 3.03], [-1.14, 8.73, 3.62], [2.02, 1.75, 4.16], [0.42, 3.89, 4.68], [2.0, 6.05, 5.21], [0.44, 8.2, 5.77], [0.44, 1.18, 6.29], [2.02, 3.34, 6.83], [0.44, 5.5, 7.37], [-1.11, 7.64, 7.91], [2.05, 0.61, 8.41], [0.43, 2.76, 8.96], [2.0, 4.98, 9.49], [0.52, 7.07, 10.12], [0.56, 0.01, 10.51], [2.08, 2.26, 10.98], [0.29, 4.42, 11.54], [-0.81, 6.6, 12.58], [0.76, 8.86, 12.65], [1.31, 4.32, 13.74], [-0.53, 2.16, 14.36], [-0.58, 9.11, 14.74], [1.04, 6.94, 15.15], [-0.42, 4.84, 15.82], [1.15, 2.62, 16.34], [2.67, 0.46, 16.85], [-0.47, 7.49, 17.38], [1.13, 5.33, 17.92], [-0.44, 3.16, 18.48], [1.13, 0.99, 19.01], [1.13, 8.01, 19.53], [-0.43, 5.86, 20.08], [1.15, 3.68, 20.61], [2.72, 1.52, 21.16], [-0.43, 8.54, 21.69], [1.18, 6.39, 22.21], [-0.38, 4.19, 22.73], [1.1, 2.06, 23.35], [1.1, 9.05, 23.8], [5.06, 4.43, 2.57], [3.5, 6.62, 3.03], [2.02, 8.74, 3.63], [5.17, 1.75, 4.16], [3.57, 3.89, 4.68], [5.15, 6.05, 5.21], [3.59, 8.2, 5.77], [3.6, 1.17, 6.28], [5.17, 3.34, 6.84], [3.59, 5.5, 7.36], [2.04, 7.64, 7.92], [5.2, 0.62, 8.46], [3.62, 2.77, 8.93], [5.15, 4.96, 9.52], [3.66, 7.07, 10.12], [3.73, 0.04, 10.54], [5.07, 2.21, 11.26], [3.45, 4.41, 11.54], [2.32, 6.63, 12.61], [3.9, 8.76, 12.66], [4.46, 4.27, 13.74], [2.75, 2.13, 14.11], [2.55, 9.1, 14.77], [4.19, 6.94, 15.16], [2.73, 4.82, 15.79], [4.28, 2.6, 16.29], [5.81, 0.46, 16.85], [2.68, 7.48, 17.38], [4.28, 5.32, 17.91], [2.71, 3.16, 18.46], [4.28, 0.99, 19.01], [4.28, 8.01, 19.54], [2.72, 5.86, 20.08], [4.3, 3.68, 20.6], [5.86, 1.52, 21.16], [2.72, 8.54, 21.69], [4.33, 6.39, 22.21], [2.77, 4.19, 22.73], [4.25, 2.06, 23.34], [4.25, 9.05, 23.8], [8.21, 4.43, 2.57], [6.65, 6.62, 3.03], [5.17, 8.74, 3.63], [8.32, 1.75, 4.16], [6.72, 3.89, 4.69], [8.3, 6.05, 5.21], [6.74, 8.19, 5.76], [6.75, 1.17, 6.29], [8.31, 3.34, 6.85], [6.74, 5.49, 7.37], [5.19, 7.64, 7.9], [8.34, 0.62, 8.45], [6.75, 2.75, 9.01], [8.3, 4.96, 9.52], [6.82, 7.06, 10.11], [6.86, 0.06, 10.57], [8.3, 2.22, 11.22], [6.58, 4.35, 11.56], [5.49, 6.58, 12.6], [7.1, 8.74, 12.63], [7.6, 4.33, 13.76], [5.97, 2.12, 14.0], [5.72, 9.08, 14.78], [7.35, 6.95, 15.17], [5.88, 4.82, 15.79], [7.4, 2.62, 16.38], [8.96, 0.45, 16.9], [5.83, 7.48, 17.38], [7.43, 5.33, 17.92], [5.85, 3.16, 18.46], [7.42, 0.98, 19.02], [7.43, 8.01, 19.53], [5.87, 5.85, 20.08], [7.45, 3.68, 20.61], [9.02, 1.52, 21.16], [5.87, 8.54, 21.69], [7.49, 6.39, 22.21], [5.92, 4.19, 22.73], [7.4, 2.06, 23.35], [7.4, 9.05, 23.8], [0.79, 1.4, 12.66]], "top_of_the_easiest_route_A": [[0.13, 4.9, 0.52], [1.66, 7.1, 0.65], [2.12, 0.15, 1.61], [0.5, 2.29, 1.95], [-0.29, 6.89, 24.42], [1.33, 4.75, 24.76], [2.45, 2.51, 25.72], [0.92, 0.31, 25.84], [3.28, 4.9, 0.52], [4.81, 7.1, 0.65], [5.27, 0.15, 1.61], [3.65, 2.29, 1.95], [2.86, 6.89, 24.42], [4.48, 4.75, 24.76], [5.6, 2.51, 25.72], [4.07, 0.31, 25.84], [6.44, 4.9, 0.52], [7.96, 7.1, 0.65], [8.42, 0.15, 1.61], [6.8, 2.29, 1.95], [6.01, 6.89, 24.42], [7.63, 4.75, 24.76], [8.75, 2.51, 25.72], [7.22, 0.31, 25.84], [1.89, 4.42, 2.57], [0.32, 6.62, 3.03], [-1.17, 8.73, 3.63], [1.98, 1.75, 4.16], [0.36, 3.89, 4.68], [1.93, 6.04, 5.2], [0.36, 8.19, 5.76], [0.36, 1.17, 6.29], [1.92, 3.33, 6.84], [0.34, 5.47, 7.37], [-1.23, 7.62, 7.92], [1.96, 0.61, 8.42], [0.31, 2.75, 9.0], [1.86, 4.93, 9.51], [0.36, 7.06, 10.08], [0.41, 0.01, 10.4], [1.82, 2.2, 11.22], [0.16, 4.32, 11.59], [-0.64, 6.6, 12.62], [0.71, 9.02, 12.59], [1.44, 4.36, 13.75], [-0.27, 2.3, 14.28], [-0.45, 9.15, 14.77], [1.2, 7.02, 15.11], [-0.29, 4.87, 15.84], [1.29, 2.65, 16.34], [2.8, 0.5, 16.87], [-0.34, 7.52, 17.4], [1.24, 5.35, 17.93], [-0.34, 3.17, 18.47], [1.22, 1.01, 19.01], [1.22, 8.04, 19.52], [-0.35, 5.86, 20.09], [1.22, 3.69, 20.61], [2.78, 1.53, 21.17], [-0.37, 8.55, 21.69], [1.23, 6.4, 22.21], [-0.35, 4.19, 22.74], [1.13, 2.06, 23.35], [1.12, 9.05, 23.8], [5.04, 4.42, 2.57], [3.47, 6.62, 3.02], [1.98, 8.73, 3.63], [5.12, 1.75, 4.16], [3.52, 3.88, 4.68], [5.09, 6.04, 5.2], [3.52, 8.19, 5.75], [3.51, 1.17, 6.29], [5.07, 3.32, 6.85], [3.49, 5.46, 7.34], [1.92, 7.62, 7.87], [5.08, 0.62, 8.45], [3.46, 2.76, 9.01], [5.02, 4.94, 9.51], [3.48, 7.05, 9.95], [3.58, 0.06, 10.53], [4.9, 2.26, 11.24], [3.29, 4.44, 11.59], [1.97, 6.71, 12.42], [4.27, 7.62, 12.44], [4.55, 4.3, 13.72], [2.96, 2.18, 14.02], [2.78, 9.08, 14.51], [4.35, 6.95, 15.28], [2.85, 4.83, 15.82], [4.42, 2.62, 16.29], [5.97, 0.5, 16.79], [2.79, 7.52, 17.36], [4.39, 5.33, 17.95], [2.82, 3.17, 18.47], [4.38, 1.01, 19.0], [4.36, 8.03, 19.53], [2.8, 5.87, 20.08], [4.37, 3.69, 20.61], [5.93, 1.52, 21.16], [2.78, 8.55, 21.69], [4.38, 6.4, 22.21], [2.8, 4.19, 22.74], [4.28, 2.06, 23.34], [4.27, 9.05, 23.8], [8.19, 4.43, 2.57], [6.62, 6.62, 3.02], [5.13, 8.73, 3.63], [8.28, 1.75, 4.16], [6.67, 3.89, 4.69], [8.23, 6.04, 5.21], [6.67, 8.18, 5.76], [6.66, 1.17, 6.29], [8.22, 3.33, 6.85], [6.65, 5.48, 7.39], [5.09, 7.62, 7.87], [8.23, 0.63, 8.42], [6.62, 2.75, 9.01], [8.17, 4.92, 9.54], [6.64, 7.05, 10.2], [6.73, 0.04, 10.49], [8.07, 2.16, 11.32], [6.48, 4.32, 11.56], [6.17, 6.36, 13.25], [7.14, 8.78, 12.67], [7.73, 4.31, 13.75], [6.11, 2.17, 14.0], [5.86, 9.13, 14.82], [7.56, 6.98, 15.32], [6.01, 4.8, 15.85], [7.56, 2.63, 16.32], [9.08, 0.48, 16.85], [5.94, 7.5, 17.41], [7.54, 5.33, 17.96], [5.96, 3.16, 18.47], [7.52, 1.0, 19.0], [7.52, 8.04, 19.54], [5.95, 5.86, 20.09], [7.52, 3.68, 20.62], [9.08, 1.53, 21.16], [5.92, 8.55, 21.69], [7.53, 6.4, 22.22], [5.96, 4.19, 22.74], [7.44, 2.06, 23.35], [7.42, 9.05, 23.8], [0.2, 0.73, 12.66]]}, "run_times": ["search for forms and paths on the learned potential PET-MAD, 22 runs (127 to 145 atoms): 2 to 796 s each on 8 vCPUs (AMD EPYC, Intel Xeon).", "search for forms and paths on the learned potential PET-MAD, 2 runs (143 to 145 atoms): 4,921 to 6,603 s each on 16 vCPUs (AMD EPYC).", "force constants on the learned potential PET-MAD, from which DFT's optimiser starts, 9 runs (144 to 145 atoms): 31 to 153 s each on 8 vCPUs (AMD EPYC, Intel Xeon).", "r²SCAN relaxations of forms, paths and saddles in the DFT code, 16 runs (144 to 145 atoms): 12 to 294 s each on one H100.", "r²SCAN single point, with a search for lower electronic states, in the DFT code, 16 runs (127 to 145 atoms): 32 to 60 s each on one H100.", "PBEsol stresses of the perfect crystal, for its lattice, in the DFT code (1 atoms): 5 s on 16 vCPUs (AMD EPYC).", "PBEsol single point, with a search for lower electronic states, in the DFT code, 10 runs (127 to 145 atoms): 22 to 29 s each on one H100.", "RPBE stresses of the perfect crystal, for its lattice, in the DFT code (1 atoms): 4 s on 16 vCPUs (AMD EPYC).", "RPBE single point, with a search for lower electronic states, in the DFT code, 10 runs (127 to 145 atoms): 16 to 29 s each on one H100.", "r²SCAN single point, with a search for lower electronic states, in the DFT code (144 atoms): 51 s on one H200.", "PBEsol single point, with a search for lower electronic states, in the DFT code (144 atoms): 20 s on one H200.", "RPBE single point, with a search for lower electronic states, in the DFT code (144 atoms): 23 s on one H200.", "r²SCAN relaxations of forms, paths and saddles in the DFT code, 7 runs (127 to 129 atoms): 489 to 1,175 s each on 8 vCPUs (AMD EPYC 9755).", "r²SCAN single point, with a search for lower electronic states, in the DFT code (128 atoms): 265 s on 16 vCPUs (AMD EPYC).", "PBEsol single point, with a search for lower electronic states, in the DFT code (128 atoms): 143 s on 16 vCPUs (AMD EPYC).", "RPBE single point, with a search for lower electronic states, in the DFT code (128 atoms): 108 s on 16 vCPUs (AMD EPYC)."]}